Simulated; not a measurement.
{"formula": "Mg3Ag4Ga2", "space_group": "C2/m", "property": "plasma frequency and Fermi velocity", "method": {"name": "r²SCAN", "program": "The DFT code and BoltzTraP2 26.3.1", "known_error": "In our tests on 28 metals, its plasma frequencies missed the measured ones by 13% in the median and were mostly too high, most of all in the magnets Fe and FeSn, at 1.7 and 2.6 times the measured."}, "notes": ["BoltzTraP2 interpolated the bands from 2684 irreducible k-points. The sums over the Fermi surface are at 300 K, without spin–orbit coupling. The plasma frequency is Drude's, unscreened. All electrons are taken to have one mean free path λ, which isn't calculated. Correlations that make electrons heavier are left out."], "caution": "The crystal's structure or ground state is in some doubt; see the notes after the results.", "structure": {"cell": {"a": 8.552, "b": 4.422, "c": 8.52, "beta": 92.02}, "sites": [["Mg", "2a", 0, 0, 0], ["Mg", "4i", 0.3728, 0, 0.2311], ["Ag", "4i", 0.0537, 0, 0.3347], ["Ag", "4i", 0.3156, 0, 0.8955], ["Ga", "4i", 0.2564, 0, 0.5881]], "relaxed_in": "r²SCAN", "starting_structure": "a calculated one from the Alexandria database"}, "values": {"plasma_frequency_eV": 5.68, "rms_fermi_velocity_1e5_m_per_s": 9.68, "resistivity_times_mean_free_path_1e-16_ohm_m2": 15.8, "lowest_plasma_frequency_eV": 5.19, "highest_plasma_frequency_eV": 5.95, "resistivity_times_mean_free_path_along_best_axis_1e-16_ohm_m2": 14.5, "resistivity_times_mean_free_path_along_worst_axis_1e-16_ohm_m2": 18.2}, "ground_state": {"method": "r²SCAN", "program": "dft", "energy_above_hull_meV_per_atom": 27, "magnetic_order": "none"}, "notes_on_the_results": {"notes": ["The plasma frequency is 5.95 eV along b, 5.86 at 3° from [101] and 5.19 at 3° from [10−1], with a root mean square of 5.68. On their own k-mesh, these sums have 0.24 states per eV and atom at the Fermi level.", "The resistivity times λ is 14.5 × 10⁻¹⁶ Ω m² along b, 15.3 at 6° from [101] and 18.2 at 6° from [10−1], with a harmonic mean of 15.8.", "The remaining notes are on the crystal's structure and ground state.", "The crystal's relaxation moved far from the starting structure."]}, "run_times": {"this_property": ["r²SCAN single point with band energies, 8 runs (9 atoms, 300 k-points): from 11 s (bands at 148 k-points) to 30 s (bands at 1,342 k-points) on 16 vCPUs (AMD EPYC), summing to 2.6 min.", "BoltzTraP2, band interpolation and Boltzmann transport, 4 runs (9 atoms, 6 bands): from 15 s (352 irreducible k-points) to 54 s (2,684 irreducible k-points) on 4 vCPUs (AMD EPYC), summing to 1.8 min.", "Together these used 49 vCPU-minutes."]}}